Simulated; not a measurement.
{"subject": "A step of wet etching: the Ge–H bond of Ge(SiH₃)(OH)₂–H, attacked in water by F⁻, with 3 further water molecules", "context": "The cluster is a free molecule that stands for one site of SiGe, with no lattice to hold it. The etchant is met in ammonium fluoride and buffered HF. Clusters and etchants are crossed systematically, so this needn't be a workable etch, and one step's rate isn't a film's etch rate.", "cluster_smiles": "[OH][Ge:1]([OH])([SiH3])[H:2]", "etchant_smiles": "[F-:3]", "numbered_atoms": "1 is the centre, 2 leaves it, and 3 or an atom like it attacks. Protons on N, O, S and halogens are free to move, so the names are of the starting forms.", "total_charge": -1, "method": {"search": "A learned potential (OrbMol-v2), with a correction for the solvent that we fitted to DFT, searched at random for the complexes, intermediates and saddles, with protons passing directly or by way of the other molecules. It kept only paths on which the named etchant breaks the named bond, though a water may bind the centre too, and which leave the cluster's other bonds whole. So an attack by another of the molecules, on another bond or on a capping group may be faster. Most of that search ran on a quicker network that we taught to copy the potential, which then refined the lowest. All structures are closed shells, so no path by way of radicals, or of the solid's own electrons and holes, was searched.", "structures_and_vibrations": "B3LYP-D4 in PySCF, in a C-PCM continuum of water with SMD's radii (but at least 2 Å for metals), then converged the lowest candidates, followed each saddle downhill to both its ends by relaxations in short steps, and gave the vibrations, by differences of its forces. Its basis is def2-SVP on H to F, and def2-TZVP on heavier atoms without the main groups' f functions, with diffuse functions on N, chalcogens and halogens. Every structure, vibration and energy here is from DFT or beyond. ", "energies": "Final energies are single points by PySCF, in the def2-TZVPD basis with density fitting, in SMD's continuum of water at 25 °C, with SMD18's radii for Br and I and at least 2 Å for each metal. Elements past Kr have def2's scalar-relativistic core potentials, and there is no other relativity, no spin–orbit coupling and no counterpoise correction. The second continuum is C-PCM, with 1.2 times the van der Waals radii (1.32 Å for H, and at least 2.4 Å for metals) and no surface tensions. The values in a vacuum are on the same structures. There most ions with two or more negative charges don't bind their last electrons, which only the basis holds in. CCSD(T) is a composite estimate of its basis limit in a vacuum, with ωB97M-V's solvation energy added: Hartree–Fock in quadruple zeta, MP2's correlation extrapolated from triple and quadruple zeta (both by PySCF), and Psi4's DLPNO-CCSD(T) less its local MP2 in triple zeta, with its normal cut-offs, but for a tight one on pairs and looser ones on triples. The bases are jun-cc-pV(n+d)Z for H, B to F and Al to Cl, cc-pwCVnZ for the d block, and aug-cc-pwCVnZ less its highest diffuse shell for the heavier p block, with core potentials from Cu on. The d block's outer cores and the heavier p block's d shells are correlated, and other cores are frozen. On 14 small reactions of ours, the local approximation was 0.014 eV (0.6% of their mean size) from canonical CCSD(T) on average, and at most 0.04 eV (3%), and bound every complex a little too weakly.", "charges_and_bond_orders": "Charges, Wiberg's bond orders (both in intrinsic atomic orbitals) and frontier levels are ωB97M-V's in SMD. Atoms are numbered by their lines in that point's own structure, and angles are in degrees.", "free_energies": "A free energy adds to each method's energy the zero-point and thermal terms of a rigid rotor and harmonic oscillator, with Grimme's free-rotor entropy for soft modes, at 1 mol/L. Each state is the lowest arrangement that was found for it, with no symmetry number or entropy of conformers, so values are for one bond. Changes of conformer and of hydrogen bonds, the moves of protons away from an intermediate's centre or within the reactants' and products' complexes, and a metal's uptake of water are all taken to be fast.", "barriers_and_rates": "The barrier is the largest rise in free energy along the path, from the separate reactants, their complex, or any intermediate that is reached before that rise's top. B3LYP-D4, with estimated thermal terms, judges which minima off the path are so reached. But where such a minimum seemed deep enough to raise the barrier, and its way in lay within about 30 kJ/mol of that top, ωB97M-V at 25 °C settles it for all methods. Every method's barrier is along the path that is lowest by ωB97M-V, which needn't be its own lowest. Rates are Eyring's, with no tunnelling or recrossing. The continuum is that of pure water at 25 °C at every temperature, which is a rough stand-in for a hot or concentrated bath, and its own entropy is counted in the energy. Bringing molecules together costs a gas's entropy here, so a barrier from the separate reactants probably grows too fast with temperature, by roughly 15 kJ/mol in 100 K, and these rates give no reliable activation energy."}, "known_errors": "These calculations missed their check against measurements, in every method. On 31 measured rates of molecules in water, ωB97M-V's barriers are 13 kJ/mol (17%) off on average, which is over a hundredfold in rate. It orders 49 of 53 clearly different pairs of molecules' rates rightly, but its differences are about as far off as the measured ones are large. Against 19 etch rates of Si, Ge and their compounds, each taken as one site's barrier, it's 27 kJ/mol (30%) off, and orders only 16 of 21 clear pairs rightly, so it doesn't predict selectivities. Its 22 activation energies are 30 kJ/mol (51%) too low on average. No molecule tested an oxidation, fluoride's attack on Si, or any bond of Si or Ge but Si–O, and nothing tested HfO₂, ZrO₂, a low-k film or any III–V compound but AlN. For bonds of Ge, ωB97M-V rightly makes SiGe slower than Si in TMAH, but with a barrier 40 kJ/mol (46%) too high. That of Ge in H₂O₂ is 57 (83%) too high, which wrongly makes it slower than Si there, though it really etches far faster. In our own tests, three new searches in place of the one, with an earlier and less thorough way of following them up, moved 102 barriers by 4 kJ/mol (6%) on average, 13 of them by over 10, and by at most 26. Converging and vibrating the structures again in a triple-zeta basis on every atom moved 21 smaller cases' barriers by 1.2 kJ/mol (1.4%) on average, and by at most 4. The forces leave out the grid's response. Adding it, on a finer grid, moved 34 structures' free energies by 0.3 kJ/mol on average (0.4% of a typical barrier), and by at most 3.", "separate_reactants": {"about": "The zero of every level is the cluster alone at 1 mol/L, and the etchant together with its waters at 1 mol/L, each in the continuum.", "cluster": {"centre": "Ge2", "centre's_charge": 1.02, "centre's_neighbours": [{"atoms": "Ge2–H6", "group": "H, which leaves", "length_ang": 1.54, "bond_order": 0.91, "charge": -0.11}, {"atoms": "Ge2–O1", "group": "OH", "length_ang": 1.821, "bond_order": 0.75, "charge": -0.89, "hydrogen_bonds_accepted": 0, "angle_from_the_leaving_atom": 108}, {"atoms": "Ge2–O3", "group": "OH", "length_ang": 1.821, "bond_order": 0.75, "charge": -0.89, "hydrogen_bonds_accepted": 0, "angle_from_the_leaving_atom": 108}, {"atoms": "Ge2–Si4", "group": "SiH₃", "length_ang": 2.389, "bond_order": 0.96, "charge": 0.44, "angle_from_the_leaving_atom": 122}], "highest_filled_eV": -10.414, "lowest_empty_eV": 0.973}, "etchant_with_its_waters": {"molecules": "F⁻ + 3 H₂O", "highest_filled_eV": -11.043, "imaginary_modes_counted_as_real_per_cm": ["44i"]}}, "mechanism": "associative: the centre takes a new group, and the bond breaks afterwards", "lowest_path_found": [{"point": "the reactants' complex", "molecules": "GeSiH₆O₂ + F⁻ + 3 H₂O", "free_energy_at_25_C_kJ_per_mol": {"ωB97M-V": 26.2, "PBE0-D3(BJ)": 21.5, "r²SCAN-D4": 15.8, "LC-ωPBE-D3(BJ)": 29.9, "CCSD(T)": 28.7, "ωB97M-V in C-PCM": 19.0}, "energy_without_thermal_terms_by_ωB97M-V_kJ_per_mol": -49.1, "centre": "Ge2", "centre's_charge": 1.01, "centre's_neighbours": [{"atoms": "Ge2–H5", "group": "H, which leaves", "length_ang": 1.536, "bond_order": 0.93, "charge": -0.1}, {"atoms": "Ge2–O1", "group": "OH", "length_ang": 1.822, "bond_order": 0.74, "charge": -0.87, "hydrogen_bonds_accepted": 1, "angle_from_the_leaving_atom": 105}, {"atoms": "Ge2–O3", "group": "OH", "length_ang": 1.807, "bond_order": 0.77, "charge": -0.92, "hydrogen_bonds_accepted": 0, "angle_from_the_leaving_atom": 105}, {"atoms": "Ge2–Si4", "group": "SiH₃", "length_ang": 2.4, "bond_order": 0.93, "charge": 0.39, "angle_from_the_leaving_atom": 119}]}, {"point": "saddle 1", "what": "Between the two ends of its descents, Ge2–F6 forms.", "unstable_mode_per_cm": "44i", "that_mode_mostly_changes": ["Ge2–F6"], "free_energy_at_25_C_kJ_per_mol": {"ωB97M-V": 43.9, "PBE0-D3(BJ)": 45.8, "r²SCAN-D4": 39.0, "LC-ωPBE-D3(BJ)": 49.5, "CCSD(T)": 51.9, "ωB97M-V in C-PCM": 37.2}, "energy_without_thermal_terms_by_ωB97M-V_kJ_per_mol": -27.4, "centre": "Ge2", "centre's_charge": 1.02, "centre's_neighbours": [{"atoms": "Ge2–H5", "group": "H, which leaves", "length_ang": 1.536, "bond_order": 0.91, "charge": -0.11}, {"atoms": "Ge2–O1", "group": "OH", "length_ang": 1.841, "bond_order": 0.68, "charge": -0.87, "hydrogen_bonds_accepted": 1, "angle_from_the_leaving_atom": 110}, {"atoms": "Ge2–O3", "group": "OH", "length_ang": 1.831, "bond_order": 0.73, "charge": -0.93, "hydrogen_bonds_accepted": 0, "angle_from_the_leaving_atom": 101}, {"atoms": "Ge2–Si4", "group": "SiH₃", "length_ang": 2.386, "bond_order": 0.94, "charge": 0.4, "angle_from_the_leaving_atom": 122}, {"atoms": "Ge2–F6", "group": "F", "length_ang": 2.539, "bond_order": 0.12, "charge": -0.75, "hydrogen_bonds_accepted": 1, "angle_from_the_leaving_atom": 82}]}, {"point": "intermediate 1", "what": "an adduct", "molecules": "GeSiH₆O₂F⁻ + 3 H₂O", "free_energy_at_25_C_kJ_per_mol": {"ωB97M-V": 36.9, "PBE0-D3(BJ)": 40.7, "r²SCAN-D4": 31.6, "LC-ωPBE-D3(BJ)": 45.9, "CCSD(T)": 48.8, "ωB97M-V in C-PCM": 26.3}, "energy_without_thermal_terms_by_ωB97M-V_kJ_per_mol": -35.8, "centre": "Ge2", "centre's_charge": 1.03, "centre's_neighbours": [{"atoms": "Ge2–H5", "group": "H, which leaves", "length_ang": 1.539, "bond_order": 0.9, "charge": -0.13}, {"atoms": "Ge2–O1", "group": "OH", "length_ang": 1.838, "bond_order": 0.69, "charge": -0.87, "hydrogen_bonds_accepted": 1, "angle_from_the_leaving_atom": 113}, {"atoms": "Ge2–O3", "group": "OH", "length_ang": 1.914, "bond_order": 0.58, "charge": -0.89, "hydrogen_bonds_accepted": 1, "angle_from_the_leaving_atom": 97}, {"atoms": "Ge2–Si4", "group": "SiH₃", "length_ang": 2.383, "bond_order": 0.94, "charge": 0.4, "angle_from_the_leaving_atom": 128}, {"atoms": "Ge2–F6", "group": "F", "length_ang": 2.134, "bond_order": 0.27, "charge": -0.69, "hydrogen_bonds_accepted": 1, "angle_from_the_leaving_atom": 85}]}, {"point": "held point 1", "what": "No lower saddle was found for this part, in which Ge2–H5 breaks. In its place this is the structure relaxed with Ge2–H5 held apart, from which DFT falls to the bonded side when it's let go.", "force_left_on_that_bond_eV_per_ang": 0.06, "free_energy_at_25_C_kJ_per_mol": {"ωB97M-V": 127.4, "PBE0-D3(BJ)": 119.8, "r²SCAN-D4": 110.6, "LC-ωPBE-D3(BJ)": 135.9, "CCSD(T)": 140.7, "ωB97M-V in C-PCM": 119.5}, "energy_without_thermal_terms_by_ωB97M-V_kJ_per_mol": 72.2, "note": "By ωB97M-V, with the thermal terms, it lies under a neighbouring minimum, and so is no barrier from that side.", "centre": "Ge2", "centre's_charge": 1.36, "centre's_neighbours": [{"atoms": "Ge2–H5", "group": "H, which leaves", "length_ang": 3.108, "bond_order": 0.04, "charge": -0.47}, {"atoms": "Ge2–O1", "group": "OH", "length_ang": 1.789, "bond_order": 0.78, "charge": -0.91, "hydrogen_bonds_accepted": 0, "angle_from_the_leaving_atom": 86}, {"atoms": "Ge2–O3", "group": "OH", "length_ang": 1.789, "bond_order": 0.78, "charge": -0.91, "hydrogen_bonds_accepted": 0, "angle_from_the_leaving_atom": 86}, {"atoms": "Ge2–Si4", "group": "SiH₃", "length_ang": 2.394, "bond_order": 0.9, "charge": 0.41, "angle_from_the_leaving_atom": 63}, {"atoms": "Ge2–F6", "group": "F", "length_ang": 1.797, "bond_order": 0.59, "charge": -0.61, "hydrogen_bonds_accepted": 0, "angle_from_the_leaving_atom": 173}]}, {"point": "intermediate 2", "what": "an intermediate with the bond broken and a new group on the centre", "molecules": "GeSiH₅O₂F + H⁻ + 3 H₂O", "free_energy_at_25_C_kJ_per_mol": {"ωB97M-V": 132.9, "PBE0-D3(BJ)": 125.1, "r²SCAN-D4": 112.5, "LC-ωPBE-D3(BJ)": 143.9, "CCSD(T)": 144.2, "ωB97M-V in C-PCM": 122.2}, "energy_without_thermal_terms_by_ωB97M-V_kJ_per_mol": 66.0, "centre": "Ge2", "centre's_charge": 1.33, "centre's_neighbours": [{"atoms": "Ge2–H5", "group": "H, which leaves", "length_ang": 3.517, "bond_order": 0, "charge": -0.54}, {"atoms": "Ge2–O1", "group": "OH", "length_ang": 1.77, "bond_order": 0.86, "charge": -0.91, "hydrogen_bonds_accepted": 0, "angle_from_the_leaving_atom": 38}, {"atoms": "Ge2–O3", "group": "OH", "length_ang": 1.781, "bond_order": 0.82, "charge": -0.9, "hydrogen_bonds_accepted": 0, "angle_from_the_leaving_atom": 84}, {"atoms": "Ge2–Si4", "group": "SiH₃", "length_ang": 2.39, "bond_order": 0.93, "charge": 0.45, "angle_from_the_leaving_atom": 154}, {"atoms": "Ge2–F6", "group": "F", "length_ang": 1.824, "bond_order": 0.54, "charge": -0.59, "hydrogen_bonds_accepted": 1, "angle_from_the_leaving_atom": 86}]}, {"point": "saddle 2", "what": "Between the two ends of its descents, H10 moves from O1 to H5.", "unstable_mode_per_cm": "1029i", "that_mode_mostly_changes": ["H5–H10", "O1–H10"], "free_energy_at_25_C_kJ_per_mol": {"ωB97M-V": 132.7, "PBE0-D3(BJ)": 123.6, "r²SCAN-D4": 107.8, "LC-ωPBE-D3(BJ)": 143.7, "CCSD(T)": 142.4, "ωB97M-V in C-PCM": 123.7}, "energy_without_thermal_terms_by_ωB97M-V_kJ_per_mol": 72.1, "note": "By ωB97M-V, with the thermal terms, it lies under a neighbouring minimum, and so is no barrier from that side.", "centre": "Ge2", "centre's_charge": 1.32, "centre's_neighbours": [{"atoms": "Ge2–H5", "group": "H, which leaves", "length_ang": 3.438, "bond_order": 0, "charge": -0.46}, {"atoms": "Ge2–O1", "group": "OH", "length_ang": 1.753, "bond_order": 0.92, "charge": -0.95, "hydrogen_bonds_accepted": 0, "angle_from_the_leaving_atom": 36}, {"atoms": "Ge2–O3", "group": "OH", "length_ang": 1.789, "bond_order": 0.8, "charge": -0.91, "hydrogen_bonds_accepted": 0, "angle_from_the_leaving_atom": 86}, {"atoms": "Ge2–Si4", "group": "SiH₃", "length_ang": 2.391, "bond_order": 0.93, "charge": 0.44, "angle_from_the_leaving_atom": 154}, {"atoms": "Ge2–F6", "group": "F", "length_ang": 1.833, "bond_order": 0.53, "charge": -0.6, "hydrogen_bonds_accepted": 1, "angle_from_the_leaving_atom": 87}], "other_changing_bonds": [{"atoms": "O1–H10", "length_ang": 1.152, "bond_order": 0.48}, {"atoms": "H5–H10", "length_ang": 1.106, "bond_order": 0.4}]}, {"point": "the products' complex", "molecules": "GeSiH₆O₃F⁻ + H₂ + 2 H₂O", "free_energy_at_25_C_kJ_per_mol": {"ωB97M-V": 4.3, "PBE0-D3(BJ)": 16.6, "r²SCAN-D4": -3.7, "LC-ωPBE-D3(BJ)": 16.0, "CCSD(T)": 18.2, "ωB97M-V in C-PCM": -7.7}, "energy_without_thermal_terms_by_ωB97M-V_kJ_per_mol": -44.9, "centre": "Ge2", "centre's_charge": 1.35, "centre's_neighbours": [{"atoms": "Ge2–H5", "group": "H₂, which leaves", "length_ang": 4.26, "bond_order": 0, "charge": 0.0}, {"atoms": "Ge2–O1", "group": "OH", "length_ang": 1.9, "bond_order": 0.57, "charge": -0.89, "hydrogen_bonds_accepted": 1}, {"atoms": "Ge2–O3", "group": "OH", "length_ang": 1.837, "bond_order": 0.67, "charge": -0.86, "hydrogen_bonds_accepted": 1}, {"atoms": "Ge2–Si4", "group": "SiH₃", "length_ang": 2.388, "bond_order": 0.9, "charge": 0.38}, {"atoms": "Ge2–F6", "group": "F", "length_ang": 1.987, "bond_order": 0.38, "charge": -0.7, "hydrogen_bonds_accepted": 0}, {"atoms": "Ge2–O7", "group": "OH", "length_ang": 1.825, "bond_order": 0.71, "charge": -0.9, "hydrogen_bonds_accepted": 0}], "imaginary_modes_counted_as_real_per_cm": ["25i"]}], "barrier": {"at_25_C_kJ_per_mol": {"ωB97M-V": 132.9, "PBE0-D3(BJ)": 125.1, "r²SCAN-D4": 112.5, "LC-ωPBE-D3(BJ)": 143.9, "CCSD(T)": 144.2, "ωB97M-V in C-PCM": 123.7}, "range_over_the_methods_kJ_per_mol": 31.7, "that_range_as_percent_of_ωB97M-V's_barrier": 24, "by_ωB97M-V_it_runs": "from the separate reactants to intermediate 2", "its_parts_by_ωB97M-V_kJ_per_mol": {"energy_in_a_vacuum": -8.7, "the_continuum": 74.7, "zero_point_energy": 5.5, "thermal_enthalpy": -5.8, "minus_T_times_entropy": 67.2}, "the_same_rise_by_the_structures'_B3LYP-D4_kJ_per_mol": 143.2}, "rates": [{"celsius": 25, "barrier_by_ωB97M-V_kJ_per_mol": 132.9, "log10_of_the_rate_per_second_with_1_mol_per_L_of_etchant": {"ωB97M-V": -10.5, "PBE0-D3(BJ)": -9.1, "r²SCAN-D4": -6.9, "LC-ωPBE-D3(BJ)": -12.4, "CCSD(T)": -12.5, "ωB97M-V in C-PCM": -8.9}, "log10_of_the_dilute_rate_constant_from_the_separate_reactants_by_ωB97M-V_L_per_mol_s": -10.5}, {"celsius": 80, "barrier_by_ωB97M-V_kJ_per_mol": 144.9, "log10_of_the_rate_per_second_with_1_mol_per_L_of_etchant": {"ωB97M-V": -8.6, "PBE0-D3(BJ)": -7.4, "r²SCAN-D4": -5.6, "LC-ωPBE-D3(BJ)": -10.2, "CCSD(T)": -10.2, "ωB97M-V in C-PCM": -7.2}}], "another_path": {"mechanism": "associative: the centre takes a new group, and the bond breaks afterwards", "points": ["the reactants' complex", "saddle 1", "intermediate 1", {"point": "saddle 3", "what": "Between the two ends of its descents, Ge2–H5 breaks, H10 moves from O1 to O7 and H15 moves from O7 to H5.", "unstable_mode_per_cm": "750i", "that_mode_mostly_changes": ["O7–H15", "H5–H15"], "free_energy_at_25_C_kJ_per_mol": {"ωB97M-V": 144.0, "PBE0-D3(BJ)": 132.6, "r²SCAN-D4": 114.0, "LC-ωPBE-D3(BJ)": 151.9, "CCSD(T)": 158.8, "ωB97M-V in C-PCM": 129.3}, "energy_without_thermal_terms_by_ωB97M-V_kJ_per_mol": 80.5, "centre": "Ge2", "centre's_charge": 1.29, "centre's_neighbours": [{"atoms": "Ge2–H5", "group": "H₂, which leaves", "length_ang": 2.111, "bond_order": 0.21, "charge": -0.28}, {"atoms": "Ge2–O1", "group": "OH", "length_ang": 1.801, "bond_order": 0.76, "charge": -0.91, "hydrogen_bonds_accepted": 0, "angle_from_the_leaving_atom": 87}, {"atoms": "Ge2–O3", "group": "OH", "length_ang": 1.798, "bond_order": 0.76, "charge": -0.91, "hydrogen_bonds_accepted": 0, "angle_from_the_leaving_atom": 87}, {"atoms": "Ge2–Si4", "group": "SiH₃", "length_ang": 2.385, "bond_order": 0.91, "charge": 0.41, "angle_from_the_leaving_atom": 78}, {"atoms": "Ge2–F6", "group": "F", "length_ang": 1.844, "bond_order": 0.51, "charge": -0.64, "hydrogen_bonds_accepted": 0, "angle_from_the_leaving_atom": 179}], "other_changing_bonds": [{"atoms": "H5–H15", "length_ang": 0.96, "bond_order": 0.52}, {"atoms": "O7–H15", "length_ang": 1.316, "bond_order": 0.35}]}, "the products' complex"], "barrier_at_25_C_kJ_per_mol": {"ωB97M-V": 144.0, "PBE0-D3(BJ)": 132.6, "r²SCAN-D4": 114.0, "LC-ωPBE-D3(BJ)": 151.9, "CCSD(T)": 158.8, "ωB97M-V in C-PCM": 129.3}}, "net_reaction": {"about": "That bond's reaction with the neutral reagent, between separate molecules in the continuum with no explicit water, each at 1 mol/L but for water, which is pure. Against eight measured equilibria, ωB97M-V's net reactions are 28 kJ/mol (109%) too favourable for the four in which HF replaces a borate's OH, and 6 (47%) off on average for the rest. Against the NBS tables (Wagman et al., J. Phys. Chem. Ref. Data 11, Suppl. 2, 1982), ωB97M-V in SMD hydrates a lone HF 14 kJ/mol (43%) too weakly, and a water 4 kJ/mol (16%) too strongly, which by itself makes the side with HF too high.", "smiles": "F + [OH][GeH]([OH])[SiH3] >> [H][H] + [OH][Ge]([OH])([F])[SiH3]", "free_energy_at_25_C_kJ_per_mol": {"ωB97M-V": -56.1, "PBE0-D3(BJ)": -49.0, "r²SCAN-D4": -65.3, "LC-ωPBE-D3(BJ)": -51.3, "CCSD(T)": -50.6, "ωB97M-V in C-PCM": -59.8}, "energy_without_thermal_terms_by_ωB97M-V_kJ_per_mol": -53.0}, "starts_in_the_search": 9307, "series": ["Ge–H, with OH or SiH₃ on the centre, in which what changes is the number of SiH₃ groups on the centre", "Ge(SiH₃)–H, with H or OH on the centre, in which what changes is the number of OH groups on the centre", "Ge(SiH₃)(OH)₂–H with each etchant"], "structures_ang": {"the separate cluster": ["O 0.679 1.794 0.522", "Ge 0.283 0.341 -0.503", "O 1.785 -0.688 -0.559", "Si -1.330 -0.910 0.736", "H 1.128 2.487 0.011", "H -0.002 0.835 -1.933", "H 2.411 -0.379 -1.233", "H -2.564 -0.099 0.873", "H -1.626 -2.170 0.012", "H -0.765 -1.211 2.075"], "the reactants' complex": ["O 1.118 1.254 -0.297", "Ge -0.215 0.948 -1.501", "O -1.666 0.434 -0.556", "Si 0.450 -0.782 -3.025", "H -0.563 2.335 -2.062", "F -0.966 -1.521 1.019", "O -1.140 -0.020 3.120", "O 1.586 -1.234 0.763", "O 0.164 2.271 2.142", "H 0.604 -1.414 0.851", "H -1.444 -0.352 0.020", "H 1.739 -0.421 -3.668", "H 0.607 -2.053 -2.276", "H -0.594 -0.947 -4.068", "H -1.109 -0.627 2.324", "H -2.081 0.150 3.270", "H 1.423 0.387 0.075", "H 1.904 -1.864 0.101", "H 0.494 1.968 1.267", "H -0.311 1.488 2.502"], "saddle 1": ["O 0.707 -1.176 1.217", "Ge 0.592 0.657 1.355", "O -0.879 0.789 2.437", "Si 0.141 1.659 -0.762", "H 1.694 1.188 2.283", "F 2.590 0.062 -0.095", "O -1.470 -2.051 -0.139", "O -3.039 -0.017 0.823", "O 2.959 -0.484 -2.564", "H 1.502 -1.271 0.651", "H -1.694 0.572 1.931", "H -1.158 2.386 -0.732", "H 1.207 2.628 -1.117", "H 0.058 0.599 -1.797", "H -0.647 -1.808 0.362", "H -1.734 -2.916 0.208", "H -3.178 0.615 0.102", "H -2.537 -0.766 0.415", "H 2.090 -0.402 -2.983", "H 2.796 -0.265 -1.595"], "intermediate 1": ["O -0.421 -1.056 1.068", "Ge -0.107 -1.049 -0.744", "O 1.789 -1.162 -0.508", "Si -0.145 1.075 -1.822", "H -0.306 -2.433 -1.385", "F -2.217 -0.850 -1.000", "O 0.686 1.276 2.117", "O 3.024 0.942 0.583", "O -3.335 -0.920 1.319", "H -3.048 -0.845 0.368", "H 2.056 -2.007 -0.113", "H -0.963 2.013 -1.013", "H 1.215 1.655 -1.985", "H -0.758 0.945 -3.169", "H 1.536 1.282 1.625", "H 0.249 0.454 1.794", "H 2.601 0.144 0.154", "H 3.117 1.587 -0.134", "H -1.378 -1.030 1.270", "H -3.596 -0.023 1.577"], "held point 1": ["O 2.329 1.224 0.326", "Ge 1.906 -0.510 0.434", "O 2.157 -1.289 -1.157", "Si 0.010 -1.146 1.749", "H -0.889 0.322 -0.641", "F 3.412 -1.090 1.225", "O -3.281 0.401 0.073", "O -0.004 2.558 -0.187", "O -0.253 -1.192 -2.451", "H 1.523 1.784 0.177", "H 1.323 -1.293 -1.696", "H -0.846 -2.046 0.952", "H 0.544 -1.876 2.931", "H -0.691 0.075 2.194", "H -3.246 0.389 1.041", "H -2.317 0.368 -0.207", "H -0.436 1.661 -0.382", "H -0.440 2.870 0.621", "H -0.577 -0.545 -1.738", "H -0.223 -0.664 -3.264"], "intermediate 2": ["O -1.002 0.696 -1.591", "Ge -0.688 1.348 0.024", "O -1.120 0.190 1.306", "Si -1.469 3.570 0.431", "H -0.247 -1.545 -1.927", "F 1.134 1.390 0.117", "O 1.897 -2.749 1.090", "O -0.816 -2.339 0.413", "O 2.084 -1.032 -1.040", "H -0.676 -0.285 -1.725", "H -1.022 -0.760 1.008", "H -1.024 3.957 1.789", "H -0.871 4.446 -0.601", "H -2.946 3.555 0.335", "H 2.065 -2.111 0.350", "H 2.130 -2.263 1.896", "H -0.633 -2.079 -0.539", "H 0.075 -2.585 0.751", "H 1.191 -1.251 -1.440", "H 1.938 -0.151 -0.649"], "saddle 2": ["O -0.997 0.644 -1.586", "Ge -0.697 1.329 -0.001", "O -1.124 0.200 1.320", "Si -1.452 3.557 0.434", "H -0.289 -1.468 -1.956", "F 1.130 1.387 0.125", "O 1.884 -2.726 1.082", "O -0.825 -2.359 0.424", "O 2.096 -0.996 -1.041", "H -0.635 -0.437 -1.755", "H -1.038 -0.750 1.034", "H -1.006 3.937 1.795", "H -0.850 4.443 -0.587", "H -2.930 3.571 0.339", "H 2.062 -2.085 0.347", "H 2.108 -2.244 1.893", "H -0.673 -2.089 -0.518", "H 0.078 -2.585 0.744", "H 1.219 -1.210 -1.455", "H 1.938 -0.120 -0.639"], "the products' complex": ["O 1.319 -0.147 -0.308", "Ge 0.076 -0.201 1.128", "O -0.983 -1.411 0.240", "Si -0.431 2.133 1.159", "H 2.281 -3.173 -0.982", "F -1.214 -0.374 2.629", "O 1.298 -1.000 2.222", "O -2.001 -0.120 -2.031", "O 0.495 1.085 -2.545", "H 1.646 -1.030 -0.540", "H -1.716 -1.652 0.829", "H 0.338 2.890 0.138", "H -1.882 2.307 0.898", "H -0.114 2.678 2.503", "H 0.870 -1.166 3.077", "H -1.194 0.372 -2.298", "H -1.705 -0.616 -1.235", "H 0.843 0.652 -1.715", "H 1.545 -3.264 -0.810", "H 0.529 2.036 -2.361"], "saddle 3": ["O -0.680 -0.988 1.962", "Ge 0.969 -0.783 1.269", "O 1.483 0.939 1.214", "Si 1.998 -2.444 -0.099", "H 0.035 -0.468 -0.598", "F 1.799 -1.085 2.888", "O -2.166 -0.161 -0.125", "O -2.181 2.409 -0.661", "O 0.540 2.574 -0.793", "H -1.367 -0.754 1.282", "H 1.110 1.449 0.453", "H 0.916 -3.331 -0.589", "H 3.014 -3.238 0.638", "H 2.631 -1.737 -1.238", "H -0.906 -0.338 -0.461", "H -2.659 -0.791 -0.673", "H -2.614 2.576 -1.512", "H -2.266 1.416 -0.507", "H 0.796 2.212 -1.655", "H -0.453 2.543 -0.793"]}, "run_times": ["search by a learned potential (OrbMol-v2) plus a model of solvation, 2 runs (10 to 20 atoms): 170 to 955 s each on 16 vCPUs (AMD EPYC, Intel Xeon).", "convergence of saddles, with the descents to their ends, by B3LYP-D4 in C-PCM water, in PySCF, 5 runs (20 atoms): 297 to 886 s each on 8 vCPUs (AMD EPYC, Intel Xeon).", "relaxation of the lowest candidates by B3LYP-D4 in C-PCM water, in PySCF, 4 runs (20 atoms): 176 to 302 s each on 8 vCPUs (AMD EPYC).", "vibrations by B3LYP-D4 in C-PCM water, in PySCF, 8 runs (20 atoms): 255 to 473 s each on 16 vCPUs (AMD EPYC, Intel Xeon).", "def2-TZVPD single points in PySCF, in four functionals in SMD water, and in ωB97M-V also in C-PCM and a vacuum, 15 runs (2 to 20 atoms): 5 to 519 s each on 4 vCPUs (AMD EPYC, Intel Xeon).", "search by a learned potential (OrbMol-v2) plus a model of solvation, 4 runs (2 to 10 atoms): 11 to 291 s each on 4 vCPUs (AMD EPYC).", "relaxation of the lowest candidates by B3LYP-D4 in C-PCM water, in PySCF, 5 runs (2 to 10 atoms): 12 to 149 s each on 4 vCPUs (AMD EPYC, Intel Xeon).", "vibrations by B3LYP-D4 in C-PCM water, in PySCF, 5 runs (2 to 10 atoms): 4 to 150 s each on 4 vCPUs (AMD EPYC, Intel Xeon)."]}